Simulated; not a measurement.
{"capacitor": "A film of polar (Pca2₁) HfO₂ (001), 8 cation planes thick, at the polar bulk's lattice, between Ti-ended TiN(111) electrodes, with 1/2 O removed for each outermost cation at the top face", "model": "It's a periodic stack at 0 K, which starts as one domain with abrupt, coherent interfaces, though the search may move their outermost anions. One slab of the electrode joins the film's top to the next image's bottom, which shorts the capacitor. The cell's area is 78.5 Å², each plane has 6 of the film's cations, and the electrodes are strained onto it. Unless a change is named, the film starts stoichiometric, with each face ending in half of a plane of O, one for each outermost cation. Polarisation is counted from the cubic fluorite's, with every O kept between its two planes of cations.", "method": "Plane-wave PAW DFT in VASP 6.6.1 at 520 eV, with 2 irreducible k-points, Gaussian smearing of 0.15 eV and no spin. For each face the learned potential PET-MAD proposed structures, from a basin-hopping search of the registry and the outermost atoms' places, at one orientation of the electrode. Where it found several low ones, they were ranked by three DFT steps each, in a film of 6 cation planes whose middle was held as in the bulk. The whole stack's atoms and its third cell vector were then relaxed in r²SCAN+rVV10, with PET-MAD proposing the steps. Every other method is a single point on that structure. A barrier is the distance from the Fermi level to the film's band edge, extrapolated to its outermost cations along the straight line of the electrostatic potential at its middle's atoms, whose slope is the field. In a polar (001) fluorite that line is fitted with a tail from each face, which falls to 31% a plane, so its field is the one that the middle would have without the faces' distortions. r²SCAN+rVV10's edges are those of a crystal that repeats the film's middle, on a Γ-centred mesh and without spin–orbit coupling. Each other method's edges are those, moved by its difference from r²SCAN+rVV10 in the bulk. r²SCAN+rVV10, PBEsol, LDA and RPBE, whose gaps are too small, are each self-consistent in the whole stack, as is TASK, whose gap is wider. The values with HSE06's edges keep r²SCAN+rVV10's potential and Fermi level in the stack. The polarisation is the Berry phase of the crystal that repeats the middle, and the displacement field adds the electrons' response to the film's field, by PBEsol's optical permittivity. A layer's offset is null where it lacks a fifth or more of the bulk's anions. A contact is a pair within 1.2 times the sum of its covalent radii, and isn't a bond where anions lie between two metals.", "known_errors": "These ideal interfaces miss our marks against measured ones, which are rough, oxidised and full of defects. Our 52 barriers with HSE06's edges are a mean of 0.6 eV (28%) off, counting three that we couldn't calculate as wholly wrong, and their changes between electrodes 0.47 eV (94%), with 71% of signs right. In GaN the Fermi level always came out too near the valence band, by up to 1.2 eV. In our own tests, HSE06 in the whole stack differed from its edges alone by a mean of 0.15 eV, and by up to 0.7 (25%). An electrode twice as thick moved two stacks' barriers by up to 0.07 eV (3%), and Quantum ESPRESSO matched VASP's PBEsol barriers to a mean of 0.01 eV (under 1%). The barriers' changes on switching also miss our mark. Eight are a mean of 0.7 eV (130%) from measured ones, which is worse than guessing no change. SrRuO₃'s screening length on BaTiO₃ is 2.1 and 3.4 times two measured ones. An electrode twice as thick moved two stacks' changes by 0.05 eV (14 and 10%). The four built-in voltages that we checked against measurements were a mean of 1.3 V (about 190%) off, and two had the wrong sign. These energies have no measured values to be checked against. Faces of nearly the same energy can have very different barriers, and the search can miss a lower one. Between HfO₂, Hf₀.₅Zr₀.₅O₂ and ZrO₂ on one electrode, beyond the usual shift between those films, 30% of the barriers differed by over 0.25 eV (14% of their mean), and the worst by 2.5 eV, which can reverse the change on switching. So such a difference may come from the face that was found, and not from the film or electrode.", "numerical_checks": {"polarised_upwards": "The relaxation took 9 DFT points, and left a largest force of 0.031 eV/Å. With the faces' tails fitted, r²SCAN+rVV10's voltage across the film, as the top's barrier less the bottom's, is -0.66 V, where a plain line gives -0.71. A single point with spin ended with moments of up to 0.24 µB, on Ti, and an energy 0.076 eV a cell lower. A finer k-mesh moves PBEsol's barriers by up to 0.003 eV (0.1% of its gap), and the voltage across the film from -0.494 to -0.491 V (by 1%). Spin moves r²SCAN+rVV10's barriers by up to 0.021 eV (0.4% of its gap), and the voltage across the film from -0.661 to -0.663 V (by 0%).", "polarised_downwards": "The relaxation took 6 DFT points, and left a largest force of 0.020 eV/Å. With the faces' tails fitted, r²SCAN+rVV10's voltage across the film, as the top's barrier less the bottom's, is -0.01 V, where a plain line gives 0.11. A single point with spin ended with moments of up to 0.30 µB, on Ti, and an energy 0.248 eV a cell lower. A finer k-mesh moves PBEsol's barriers by up to 0.010 eV (0.2% of its gap), and the voltage across the film from -0.062 to -0.052 V (by 16%). Spin moves r²SCAN+rVV10's barriers by up to 0.049 eV (1.0% of its gap), and the voltage across the film from -0.012 to -0.057 V."}, "doubts": ["Some of these results are doubtful; see the notes after them."], "the_film's_bulk": {"lattice": "stress-free", "atoms_in_its_cell": 12, "that_cell's_r²SCAN+rVV10_edges_A": [5.221, 5.012, 5.035], "angles_deg": [90.0, 90.0, 90.0], "gaps_eV": {"r²SCAN+rVV10": 4.95, "PBEsol": 4.36, "LDA": 4.28, "RPBE": 4.54, "TASK": 5.82, "HSE06": 6.12}, "the_polar_phase's_r²SCAN+rVV10_polarisation_across_the_film_uC_per_cm2": 54.8, "its_PBEsol_optical_permittivity": 5.0}, "the_electrodes": {"crystal": "rock-salt TiN", "face": "Ti-ended TiN(111)", "r²SCAN+rVV10_bulk_a_b_c_A": [4.222, 4.222, 4.222], "principal_strains_to_fit_the_film_percent": [1.0, 0.7], "atomic_planes": 7, "atoms_in_its_first_plane": {"Ti": 10}}, "on_switching": {"about": "Each polarity has its own lowest interfaces, so these include any change in their bonding or registry, which a real electrode may not follow. The effective screening length is ε₀ times the barrier's change over the displacement field's, and is negative where that bonding outweighs the imperfect screening.", "the_bottom_electrode": {"electron_barrier_with_the_polarisation_pointing_away_less_towards_it_eV": {"r²SCAN+rVV10": -0.26, "PBEsol": -0.25, "LDA": -0.24, "RPBE": -0.26, "TASK": -0.27, "the_methods_agree_in_sign": "yes", "PBEsol_on_a_finer_k-mesh": -0.25, "r²SCAN+rVV10_with_spin": -0.27}, "r²SCAN+rVV10_effective_screening_length_A": -0.022}, "the_top_electrode": {"electron_barrier_with_the_polarisation_pointing_away_less_towards_it_eV": {"r²SCAN+rVV10": 0.9, "PBEsol": 0.68, "LDA": 0.62, "RPBE": 0.8, "TASK": 1.27, "the_methods_agree_in_sign": "yes", "PBEsol_on_a_finer_k-mesh": 0.69, "r²SCAN+rVV10_with_spin": 0.88}, "r²SCAN+rVV10_effective_screening_length_A": 0.079}, "built-in_voltage_as_the_top's_electron_barrier_less_the_bottom's_interpolated_to_no_displacement_field_V": {"r²SCAN+rVV10": -0.36, "PBEsol": -0.3, "LDA": -0.28, "RPBE": -0.34, "TASK": -0.51, "the_methods_agree_in_sign": "yes"}, "mean_of_the_two_electron_barriers_upwards_less_downwards_eV": {"r²SCAN+rVV10": -0.58, "PBEsol": -0.46, "LDA": -0.43, "RPBE": -0.53, "TASK": -0.77, "the_methods_agree_in_sign": "yes"}, "energy_polarised_upwards_less_downwards_J_per_m2": {"r²SCAN+rVV10": -0.06, "PBEsol": -0.11, "LDA": -0.19, "RPBE": 0.01, "the_methods_agree_in_sign": "too close to tell", "PBEsol_on_a_finer_k-mesh": -0.12, "r²SCAN+rVV10_with_spin": -0.03}, "r²SCAN+rVV10_voltage_on_the_top_electrode_that_would_make_both_equally_stable_to_first_order_V": 0.06}, "what_the_change_does": {"about": "These are against the same capacitor with no change. The changed face was searched afresh, so they include any change in its reconstruction or registry, which can outweigh a small change's own effect. The O goes to O₂ at 0 K, with no zero-point energy or correction of the molecule's binding.", "without_the_change": "It stays polar, with 101% of the bulk's polarisation across its middle.", "polarised_upwards": {"outcome": "It stays polar, with 88% of the bulk's polarisation across its middle.", "shift_of_the_top's_electron_barrier_eV": {"r²SCAN+rVV10": -0.92, "PBEsol": -0.75, "LDA": -0.7, "RPBE": -0.85, "TASK": -1.24, "the_methods_agree_in_sign": "yes"}, "energy_of_the_change_eV_for_each_atom_removed": {"r²SCAN+rVV10": 5.71, "PBEsol": 5.23, "LDA": 5.63, "RPBE": 4.85, "the_methods_agree_in_sign": "yes", "PBEsol_on_a_finer_k-mesh": 5.22, "r²SCAN+rVV10_with_spin": 5.71}}, "polarised_downwards": {"outcome": "It stays polar, with 99% of the bulk's polarisation across its middle.", "shift_of_the_top's_electron_barrier_eV": {"r²SCAN+rVV10": 0.11, "PBEsol": 0.06, "LDA": 0.06, "RPBE": 0.08, "TASK": 0.14, "the_methods_agree_in_sign": "yes"}, "energy_of_the_change_eV_for_each_atom_removed": {"r²SCAN+rVV10": 5.82, "PBEsol": 5.41, "LDA": 5.94, "RPBE": 4.83, "the_methods_agree_in_sign": "yes", "PBEsol_on_a_finer_k-mesh": 5.41, "r²SCAN+rVV10_with_spin": 5.75}}}, "polarised_upwards": {"outcome": "It stays polar, with 88% of the bulk's polarisation across its middle.", "between_the_outermost_cation_planes_A": 17.44, "barriers_at_the_bottom_and_top_eV": {"HSE06's edges on r²SCAN+rVV10's line-up": {"for_electrons": [1.43, 0.77], "for_holes": [4.67, 5.33]}, "r²SCAN+rVV10": {"for_electrons": [1.01, 0.35], "for_holes": [3.92, 4.58]}, "PBEsol": {"for_electrons": [0.84, 0.35], "for_holes": [3.5, 3.99]}, "LDA": {"for_electrons": [0.79, 0.34], "for_holes": [3.47, 3.92]}, "RPBE": {"for_electrons": [0.94, 0.35], "for_holes": [3.59, 4.18]}, "TASK": {"for_electrons": [1.36, 0.39], "for_holes": [4.44, 5.41]}, "PBEsol_on_a_finer_k-mesh": {"for_electrons": [0.84, 0.35], "for_holes": [3.5, 3.99]}, "r²SCAN+rVV10_with_spin": {"for_electrons": [0.99, 0.33], "for_holes": [3.94, 4.6]}}, "upward_field_in_the_film_MV_per_cm": {"r²SCAN+rVV10": -3.8, "PBEsol": -2.8, "LDA": -2.6, "RPBE": -3.4, "TASK": -5.6}, "r²SCAN+rVV10_in_the_middle": {"upward_polarisation_of_its_structure_at_no_field_uC_per_cm2": 48.2, "upward_displacement_field_uC_per_cm2": 46.6, "strain_across_the_film_percent": 0.2}, "r²SCAN+rVV10_cation_planes_from_the_bottom": {"height_A": [0.0, 2.49, 5.01, 7.53, 10.05, 12.58, 15.12, 17.44], "cations'_offset_above_their_layer's_anions_A": [null, 0.25, 0.26, 0.26, 0.26, 0.25, 0.24, null], "that_offset_in_the_bulk_A": [0.29, 0.29, 0.29, 0.29, 0.29, 0.29, 0.29, 0.29], "states_at_the_Fermi_level_per_eV_and_cation": [0.24, 0.013, 0.0018, 0.0005, 0.0031, 0.036, 0.11, 0.49], "nearest_phase_of_each_pair_of_neighbouring_layers": ["polar upwards", "polar upwards", "polar upwards", "polar upwards", "polar upwards", "polar upwards", "polar upwards, but distorted"], "cations'_mean_Bader_charge_e": [2.16, 2.65, 2.66, 2.66, 2.66, 2.65, 2.62, 1.47]}, "r²SCAN+rVV10_interfaces": {"bottom": {"outermost_cations_to_the_electrode's_first_plane_A": 2.75, "that_plane's_buckling_A": 0.18, "outermost_non-metals'_heights_beyond_those_cations_A": {"O": [1.35, 1.39, 1.46, 1.46, 1.63, 1.64]}, "contacts_from_the_film_to_the_electrode": [{"pair": "O–Ti", "per_nm2": 22.9, "shortest_and_mean_A": [2.06, 2.16]}, {"pair": "Hf–Ti", "per_nm2": 28.0, "shortest_and_mean_A": [2.9, 3.44]}], "Bader_charge_of_the_electrode's_nearer_half_e_per_nm2": 6.22, "outermost_non-metals'_mean_Bader_charges_e": {"O": -1.4}, "search": "PET-MAD relaxed 192 structures, and DFT tried 4. In J/m² over the chosen one they had 0.00, 0.01, 0.04, 0.10 in r²SCAN+rVV10, roughly, and 0.00, 0.03, 0.03, 0.12 on PET-MAD."}, "top": {"outermost_cations_to_the_electrode's_first_plane_A": 2.48, "that_plane's_buckling_A": 0.13, "outermost_non-metals'_heights_beyond_those_cations_A": {"O": [1.06, 1.11, 1.12]}, "contacts_from_the_film_to_the_electrode": [{"pair": "O–Ti", "per_nm2": 11.5, "shortest_and_mean_A": [2.08, 2.21]}, {"pair": "Hf–Ti", "per_nm2": 28.0, "shortest_and_mean_A": [2.86, 3.21]}], "the_film_is_reconstructed_here": "Its atoms under the outermost cations lie up to 0.7 Å from the bulk's sites.", "Bader_charge_of_the_electrode's_nearer_half_e_per_nm2": 3.43, "outermost_non-metals'_mean_Bader_charges_e": {"O": -1.44}, "search": "PET-MAD relaxed 192 structures, and DFT tried 4. In J/m² over the chosen one they had 0.00, 0.00, 0.02, 0.01 in r²SCAN+rVV10, roughly, and -0.00, 0.00, 0.01, 0.01 on PET-MAD."}}, "r²SCAN+rVV10_structure": {"formula": "O93Hf48Ti40N30", "cell_A": [[5.221, 0.0, 0.0], [0.0, 15.035, 0.0], [-2.06, 7.286, 29.804]], "only_these_atoms_are_printed": "those from 0.7 Å inside the outermost cations' planes to 3.7 Å outside", "atoms_x_y_z_A": "Ti 0.81 5.65 -2.85; Ti 3.43 7.16 -2.82; Ti 3.38 4.13 -2.81; Ti 3.41 13.15 -2.77; Ti 0.81 14.72 -2.76; Ti 0.64 2.63 -2.74; Ti 3.32 1.11 -2.73; Ti 0.78 11.68 -2.70; Ti 0.72 8.67 -2.68; Ti 3.40 10.18 -2.67; O 4.33 5.62 -1.64; O 1.72 7.05 -1.63; O 4.08 2.71 -1.46; O 1.61 1.25 -1.46; O 1.47 4.13 -1.39; O 4.11 8.58 -1.35; Hf 2.48 2.67 -0.07; Hf 5.19 0.15 -0.02; Hf 5.16 10.12 -0.02; Hf 2.58 12.70 -0.02; Hf 2.59 7.80 0.04; Hf 0.01 5.13 0.09; Hf 2.51 5.39 17.37; Hf 5.07 7.66 17.38; Hf 5.05 12.46 17.40; Hf 5.06 2.65 17.48; Hf 2.42 0.34 17.49; Hf 2.27 9.99 17.55; O 3.22 2.20 18.51; O 3.28 11.54 18.55; O 0.63 0.94 18.56; Ti 1.32 8.42 19.86; Ti 3.90 6.91 19.89; Ti 3.98 9.96 19.90; Ti 1.40 11.49 19.91; Ti 1.41 2.41 19.92; Ti 4.01 0.89 19.94; Ti 3.89 3.84 19.94; Ti 1.27 5.40 19.94; Ti 3.90 12.91 19.99; Ti 1.28 14.51 20.00; N 2.17 6.90 21.01; N 4.75 5.40 21.01; N 4.80 8.42 21.03; N 4.83 11.45 21.05; N 2.21 9.93 21.06; N 2.18 3.92 21.07; N 2.18 12.97 21.07; N 4.82 2.42 21.09; N 4.79 14.43 21.09; N 2.22 0.91 21.10"}}, "polarised_downwards": {"outcome": "It stays polar, with 99% of the bulk's polarisation across its middle.", "between_the_outermost_cation_planes_A": 17.51, "barriers_at_the_bottom_and_top_eV": {"HSE06's edges on r²SCAN+rVV10's line-up": {"for_electrons": [1.69, 1.68], "for_holes": [4.45, 4.46]}, "r²SCAN+rVV10": {"for_electrons": [1.26, 1.25], "for_holes": [3.7, 3.72]}, "PBEsol": {"for_electrons": [1.09, 1.03], "for_holes": [3.29, 3.36]}, "LDA": {"for_electrons": [1.04, 0.96], "for_holes": [3.27, 3.34]}, "RPBE": {"for_electrons": [1.19, 1.14], "for_holes": [3.37, 3.42]}, "TASK": {"for_electrons": [1.63, 1.66], "for_holes": [4.21, 4.18]}, "PBEsol_on_a_finer_k-mesh": {"for_electrons": [1.09, 1.04], "for_holes": [3.29, 3.35]}, "r²SCAN+rVV10_with_spin": {"for_electrons": [1.26, 1.2], "for_holes": [3.71, 3.76]}}, "upward_field_in_the_film_MV_per_cm": {"r²SCAN+rVV10": -0.1, "PBEsol": -0.4, "LDA": -0.4, "RPBE": -0.3, "TASK": 0.2}, "r²SCAN+rVV10_in_the_middle": {"upward_polarisation_of_its_structure_at_no_field_uC_per_cm2": -54.4, "upward_displacement_field_uC_per_cm2": -54.4, "strain_across_the_film_percent": -0.1}, "r²SCAN+rVV10_cation_planes_from_the_bottom": {"height_A": [0.0, 2.45, 4.98, 7.49, 10.01, 12.52, 15.04, 17.51], "cations'_offset_above_their_layer's_anions_A": [null, -0.29, -0.29, -0.29, -0.29, -0.28, -0.27, null], "that_offset_in_the_bulk_A": [-0.29, -0.29, -0.29, -0.29, -0.29, -0.29, -0.29, -0.29], "states_at_the_Fermi_level_per_eV_and_cation": [0.31, 0.019, 0.0015, 0.00012, 0.00014, 0.0016, 0.014, 0.41], "cations'_mean_Bader_charge_e": [1.89, 2.64, 2.65, 2.66, 2.66, 2.66, 2.65, 1.86]}, "r²SCAN+rVV10_interfaces": {"bottom": {"outermost_cations_to_the_electrode's_first_plane_A": 2.6, "that_plane's_buckling_A": 0.25, "outermost_non-metals'_heights_beyond_those_cations_A": {"O": [0.44, 0.59, 0.6, 0.94, 1.1, 1.39]}, "contacts_from_the_film_to_the_electrode": [{"pair": "O–Ti", "per_nm2": 12.7, "shortest_and_mean_A": [1.97, 2.12]}, {"pair": "Hf–Ti", "per_nm2": 28.0, "shortest_and_mean_A": [2.84, 3.3]}], "Bader_charge_of_the_electrode's_nearer_half_e_per_nm2": 4.03, "outermost_non-metals'_mean_Bader_charges_e": {"O": -1.34}, "search": "PET-MAD relaxed 192 structures, and DFT tried 4. In J/m² over the chosen one they had 0.10, 0.14, 0.13, 0.00 in r²SCAN+rVV10, roughly, and -0.28, -0.27, -0.26, 0.00 on PET-MAD."}, "top": {"outermost_cations_to_the_electrode's_first_plane_A": 2.71, "that_plane's_buckling_A": 0.09, "outermost_non-metals'_heights_beyond_those_cations_A": {"O": [1.33, 1.35, 1.58]}, "contacts_from_the_film_to_the_electrode": [{"pair": "O–Ti", "per_nm2": 11.5, "shortest_and_mean_A": [2.05, 2.16]}, {"pair": "Hf–Ti", "per_nm2": 24.2, "shortest_and_mean_A": [2.93, 3.3]}], "Bader_charge_of_the_electrode's_nearer_half_e_per_nm2": 3.51, "outermost_non-metals'_mean_Bader_charges_e": {"O": -1.41}, "search": "PET-MAD relaxed 192 structures, and DFT tried 4. In J/m² over the chosen one they had 0.00, 0.03, 0.01, 0.05 in r²SCAN+rVV10, roughly, and 0.00, 0.02, 0.03, 0.05 on PET-MAD."}}, "r²SCAN+rVV10_structure": {"formula": "O93Hf48Ti40N30", "cell_A": [[5.221, 0.0, 0.0], [0.0, 15.035, 0.0], [-2.16, -0.376, 29.946]], "only_these_atoms_are_printed": "those from 0.7 Å inside the outermost cations' planes to 3.7 Å outside", "atoms_x_y_z_A": "N 0.37 10.96 -3.70; N 2.97 12.50 -3.70; Ti 1.22 6.45 -2.68; Ti 3.79 7.93 -2.67; Ti 1.17 0.46 -2.65; Ti 3.79 10.98 -2.63; Ti 3.83 4.95 -2.62; Ti 3.77 1.96 -2.60; Ti 1.22 12.46 -2.59; Ti 3.86 14.02 -2.56; Ti 1.23 3.43 -2.55; Ti 1.16 9.41 -2.42; O 2.26 11.11 -1.39; O 1.03 14.01 -1.10; O 3.66 3.80 -0.94; O 1.07 3.83 -0.60; O 3.61 13.72 -0.59; O 0.96 9.13 -0.44; Hf 5.11 7.47 -0.17; Hf 2.38 5.27 -0.14; Hf 2.46 0.26 -0.13; Hf 4.98 2.48 -0.03; Hf 2.70 9.88 0.22; Hf 0.03 12.85 0.24; O 4.33 3.51 16.81; O 1.72 4.19 16.82; Hf 0.08 0.11 17.48; Hf 2.67 12.48 17.48; Hf 2.66 7.60 17.51; Hf 0.06 10.23 17.52; Hf 0.02 5.15 17.52; Hf 2.63 2.54 17.52; O 0.97 11.96 18.84; O 3.58 10.75 18.86; O 3.36 13.54 19.09; Ti 1.68 4.57 20.16; Ti 4.28 3.10 20.17; Ti 1.75 10.58 20.20; Ti 4.26 6.08 20.21; Ti 1.61 1.60 20.21; Ti 4.24 9.14 20.22; Ti 1.67 13.60 20.24; Ti 4.21 0.03 20.24; Ti 1.63 7.59 20.25; Ti 4.34 12.11 20.25"}}, "notes_on_the_results": {"doubts": ["With the film polarised upwards, the top face's electron barrier hardly rises from PBEsol to r²SCAN+rVV10, though the gap does, so electrons in the film probably pin it, and its value with HSE06's edges may be too high."]}, "run_times": ["r²SCAN+rVV10 relaxation of the film's bulk crystal in VASP (12 atoms): 678 s on 32 vCPUs (AMD EPYC).", "r²SCAN+rVV10, PBEsol, LDA, RPBE, TASK band edges of the film's bulk crystal in VASP (12 atoms): 100 s on 32 vCPUs (AMD EPYC).", "HSE06 band edges of the film's bulk crystal in VASP (12 atoms): 1,671 s on 32 vCPUs (AMD EPYC).", "r²SCAN+rVV10 Berry phases and PBEsol optical permittivity of the film's bulk crystal in VASP (12 atoms): 1,045 s on 32 vCPUs (AMD EPYC).", "r²SCAN+rVV10 relaxation of an electrode's bulk crystal in VASP (8 atoms): 752 s on 16 vCPUs (AMD EPYC).", "r²SCAN+rVV10 relaxation and single points of a molecule in VASP (2 atoms): 313 s on 16 vCPUs (AMD EPYC).", "search for an interface's structure with the learned potential PET-MAD, 4 runs (139 to 142 atoms): 451 to 807 s each on 32 vCPUs (AMD EPYC, Intel Xeon).", "first relaxation of a capacitor with the learned potential PET-MAD, 18 runs (175 to 214 atoms): 17 to 33 s each on 8 vCPUs (AMD EPYC).", "r²SCAN+rVV10 relaxation of a capacitor in VASP, with steps from PET-MAD, 19 runs (175 to 214 atoms): 2,510 to 13,438 s each on 32 vCPUs (AMD EPYC, Intel Xeon).", "r²SCAN+rVV10 single point of a capacitor in VASP, with Bader charges by critic2, 3 runs (211 to 214 atoms): 1,937 to 5,623 s each on 32 vCPUs (AMD EPYC, Intel Xeon).", "PBEsol, LDA, RPBE single points of a capacitor in VASP, 3 runs (211 to 214 atoms): 2,366 to 8,331 s each on 32 vCPUs (AMD EPYC).", "PBEsol single point of a capacitor in VASP, 3 runs (211 to 214 atoms): 2,608 to 4,720 s each on 32 vCPUs (AMD EPYC, Intel Xeon).", "r²SCAN+rVV10 single point of a capacitor with spin in VASP, 3 runs (211 to 214 atoms): 4,618 to 16,003 s each on 32 vCPUs (AMD EPYC, Intel Xeon).", "TASK single point of a capacitor in VASP, 3 runs (211 to 214 atoms): 2,418 to 2,728 s each on 32 vCPUs (AMD EPYC).", "r²SCAN+rVV10 band edges and Berry phase of a crystal that repeats the film's middle in VASP, 3 runs (12 atoms): 77 to 79 s each on 32 vCPUs (AMD EPYC, Intel Xeon)."]}